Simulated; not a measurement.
{"formula": "Mg4Ir3Zn", "space_group": "I4/mmm", "property": "Bader charges", "method": {"name": "r²SCAN, with Bader's analysis of the density", "program": "our DFT code", "known_error": "In our tests on over 100 crystals, our DFT code's and VASP's mean charges of an element differed by 0.01 e in the median, and by about 0.3 e at most, in perchlorates, where our DFT code's match a calculation with all the electrons."}, "notes": ["Sites are numbered by element in the order of the structure's list, and are given only where an element's atoms differ by 0.05 e or more.", "A Bader charge is not an oxidation state: in a salt it's usually smaller, and in an alloy it also counts how the atoms share the space.", "Our own script averages the atoms' charges, and gives any maximum of the density on a bond between two like atoms of a non-metal or metalloid to those atoms.", "Electrons between the atoms, as in an electride, count as an atom's unless the density has a maximum there.", "The values leave out spin–orbit coupling."], "structure": {"cell": {"a": 4.447, "c": 12.198}, "sites": [["Mg", "8g", 0, 0.5, 0.1295], ["Ir", "2a", 0, 0, 0], ["Ir", "4e", 0, 0, 0.2506], ["Zn", "2b", 0, 0, 0.5]], "relaxed_in": "r²SCAN", "starting_structure": "a calculated one from the Alexandria database"}, "values": {"mean_charges_e": {"Mg": 1.61, "Ir": -1.98, "Zn": -0.49}, "charges_of_unlike_sites_e": {"Ir1": -2.13, "Ir2": -1.9}, "mean_basin_volumes_Å3": {"Mg": 5.0, "Ir": 27.3, "Zn": 18.6}}, "ground_state": {"method": "r²SCAN", "program": "our DFT code", "energy_above_hull_meV_per_atom": 70, "magnetic_order": "none"}, "run_times": {"this_property": ["Our DFT code, r²SCAN single point with Bader charges (8 atoms, 800 k-points): 27 s on 4 vCPUs (Intel Xeon)."]}}